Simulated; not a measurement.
{"formula": "Pr2NiZrO6", "space_group": "P2_1/c", "property": "refractive index and optical absorption", "method": {"name": "r²SCAN+U by independent particles, moved to HSE06's gap, without excitons, local fields, phonons or spin–orbit coupling", "program": "our DFT code", "known_error": "We have no test on magnets or with 4f electrons held in the core, and in our tests on 54 other crystals with direct gaps over 1.2 eV, it missed the refractive index measured below the gap by 3% on average."}, "notes": ["In a magnet one shift for all transitions is crude, and those within an ion's own shell, which colour many such crystals, are missing. The 4f electrons of Pr are held in the core, so every transition from or to them is missing, and the real crystal can absorb light below these onsets.", "The onsets share the error of HSE06's gap. In our tests on 44 magnetic insulators of 3d metals, HSE06 missed the measured gap, mostly an edge of absorption, by 0.7 eV on average, and was usually too wide.", "The remaining notes are on the crystal's structure and ground state.", "Pr is calculated as trivalent, with its 4f electrons held in the core, so their moment and levels are left out. Its PAW file is pslibrary's, regenerated with an added f projector that was set by agreement with VASP.", "Pr's filled 4f level can really lie above the anions' bands, and narrow the gap greatly.", "In our tests on oxides of divalent Mn or Ni, the gap in r²SCAN with a U was mostly too narrow, by up to 1.8 eV.", "r²SCAN+U can choose the wrong magnetic order, or give one to a crystal that really has none."], "values": {"refractive_index_at_long_wavelengths": 2.08, "electronic_permittivity": 4.35, "refractive_index_at_589_nm": 2.13, "refractive_index_at_589_nm_by_polarisation": {"at 24° from c": 2.1, "along b": 2.14, "at 11° from a": 2.14}, "birefringence_at_long_wavelengths": 0.041, "birefringence_at_589_nm": 0.045, "abbe_number": 38, "onset_of_direct_absorption_at_1_per_μm_eV": 5.33, "onset_above_band_gap_eV": 0.12, "onset_of_direct_absorption_at_10_per_μm_eV": 5.45, "direct_absorption_at_589_nm_per_μm": 0, "efficiency_of_an_ideal_solar_cell_0.5_μm_thick_by_direct_absorption_percent": 0.0}, "structure": {"cell": {"a": 5.595, "b": 5.804, "c": 9.717, "beta": 124.47}, "sites": [["Pr", "4e", 0.2329, 0.056, 0.7486], ["Ni", "2a", 0, 0, 0], ["Zr", "2d", 0.5, 0, 0.5], ["O", "4e", 0.1492, 0.2005, 0.4481], ["O", "4e", 0.2453, 0.7047, 0.4453], ["O", "4e", 0.3517, 0.0341, 0.2498]], "relaxed_in": "r²SCAN+U (U = 2.4 eV on Ni)", "starting_structure": "a calculated one from the Open Quantum Materials Database"}, "ground_state": {"method": "r²SCAN+U", "program": "our DFT code", "energy_above_hull_meV_per_atom": 8, "magnetic_order_without_4f_moments": "antiferromagnetic"}, "notes_on_the_results": {"notes": ["Every transition is moved up by 1.02 eV, which makes the least direct gap 5.23 eV, as in HSE06. That is also its band gap, to within 0.02 eV.", "The transition across r²SCAN+U's least direct gap is forbidden or nearly so: its Kane energy 2|p|²/m is under 0.01 eV. The first transition at that point whose mean Kane energy is 1 eV or more lies 1.18 eV higher.", "The polarisations' onsets lie close together: their spread, from where one reaches 1 per μm to where all do, is 0.02 eV.", "Up to 12 eV, the mean ε₂, smoothed, has peaks of 1.2 at 5.5 eV and 6.4 at 8.4 eV."]}, "run_times": {"this_property": ["Our DFT code, HSE06 single point with band energies (40 atoms, 12 k-points, bands at 8 k-points, spin-polarised): 21 min on 16 vCPUs (AMD EPYC).", "Our DFT code, r²SCAN+U single point with independent-particle optics, 2 runs (40 atoms, 80 k-points, spin-polarised): 2.6 min (1 k-point for the optics, 147 empty bands) and 68 min (194 empty bands) on 16 vCPUs (AMD EPYC).", "Together these used 24 vCPU-hours."]}}